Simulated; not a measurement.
{"series": "Core levels after adsorption of ZrBr4 on the metals, nitrides and oxides that meet in selective deposition", "what_changes": "the surface", "about": "These values are gathered from the members' own records, and the series may have further members that aren't given here. A pair of members is compared in the methods that have both. The methods disagree on it if two put it in opposite orders, each by more than any stated margin, and it's otherwise too close to tell if one is within that margin. Signs are counted likewise. A percentage is null where the mean size is within the margin. Agreement between methods doesn't show that they're right.", "quantities": [{"quantity": "shift from free ZrBr4's Zr bonded to 4 Br, in eV", "methods_and_checks": ["Plane-wave PAW DFT in VASP 6.6.1, as the difference of total energies with and without a core hole, corrected on a surface for the hole's periodic images. Each functional takes the same structure, which r²SCAN+rVV10 in our DFT code relaxed, mostly from a learned potential's proposal. Each element's binding energies are tied to one measured line, so the functionals' agreement on their size shows little, and it's their changes between members that test them. The runs have a frozen core, and on our test molecules r²SCAN's 2p shifts of Al, Si, P and S were on average 6 to 7% larger than all-electron PySCF's, by up to 0.6 eV, and some metals' were off by as large a share or more. A small shift whose initial- and final-state parts nearly cancel can be off by a larger one. A member with unlike atoms of an element gives the sort that its note names. Unless the quantity names an element, that atom can be of another element from one member to the next, as the one that binds comes first. Outside metals each face has its own zero, its vacuum level, so a change of binding energy between faces includes that of their potentials, and spectra wouldn't show it as it stands. Members can differ in their site and coverage, and their own records have the known errors."], "members": [{"member": "bare Cu(111)", "note": "3d5/2 of Zr in ZrBr4, bonded to 4 Br, and to 3 Cu of the surface; counted from free ZrBr4's Zr bonded to 4 Br; its sort is unchecked against measurements", "r²SCAN": -3.49, "RPBE": -3.49, "PBEsol": -3.21}, {"member": "hydroxylated α-Al₂O₃(0001), with 15.3 bridging OH per nm²", "note": "3d5/2 of Zr in ZrBr4, bonded to 4 Br, and to 3 O of the surface; counted from free ZrBr4's Zr bonded to 4 Br; its sort is unchecked against measurements", "r²SCAN": -2.46, "HSE06": -2.44, "PBEsol": -2.48}, {"member": "α-cristobalite SiO₂(101) with 4.9 single silanols per nm²", "note": "3d5/2 of Zr in ZrBr4, bonded to 4 Br, and to 2 O of the surface; counted from free ZrBr4's Zr bonded to 4 Br; its sort is unchecked against measurements", "r²SCAN": -0.51, "HSE06": -0.48, "PBEsol": -0.57}], "agreement": {"margin": 0.1, "all methods": {"on_each_member's_sign": {"agree": 3, "disagree": 0}, "on_each_pair's_order": {"agree": 3, "disagree": 0}}, "PBEsol against r²SCAN": {"on_each_member's_sign": {"agree": 3, "disagree": 0}, "on_each_pair's_order": {"agree": 3, "disagree": 0}, "mean_difference": 0.0667, "mean_absolute_difference_as_percent_of_the_mean_size": 5.6, "mean_absolute_difference_in_changes_between_members_as_percent_of_their_mean_size": 11.4}, "HSE06 against r²SCAN": {"on_each_member's_sign": {"agree": 2, "disagree": 0}, "on_each_pair's_order": {"agree": 1, "disagree": 0}, "mean_difference": 0.025, "mean_absolute_difference_as_percent_of_the_mean_size": 1.7, "mean_absolute_difference_in_changes_between_members_as_percent_of_their_mean_size": 0.5}}}, {"quantity": "shift from free ZrBr4's Br bonded to Zr, in eV", "methods_and_checks": ["Plane-wave PAW DFT in VASP 6.6.1, as the difference of total energies with and without a core hole, corrected on a surface for the hole's periodic images. Each functional takes the same structure, which r²SCAN+rVV10 in our DFT code relaxed, mostly from a learned potential's proposal. Each element's binding energies are tied to one measured line, so the functionals' agreement on their size shows little, and it's their changes between members that test them. The runs have a frozen core, and on our test molecules r²SCAN's 2p shifts of Al, Si, P and S were on average 6 to 7% larger than all-electron PySCF's, by up to 0.6 eV, and some metals' were off by as large a share or more. A small shift whose initial- and final-state parts nearly cancel can be off by a larger one. A member with unlike atoms of an element gives the sort that its note names. Unless the quantity names an element, that atom can be of another element from one member to the next, as the one that binds comes first. Outside metals each face has its own zero, its vacuum level, so a change of binding energy between faces includes that of their potentials, and spectra wouldn't show it as it stands. Members can differ in their site and coverage, and their own records have the known errors."], "members": [{"member": "bare Cu(111)", "note": "3d5/2 of Br in ZrBr4, bonded to Zr, and to 2 Cu of the surface; counted from free ZrBr4's Br bonded to Zr; its sort is unchecked against measurements", "r²SCAN": -2.21, "RPBE": -2.31, "PBEsol": -2.12}, {"member": "hydroxylated α-Al₂O₃(0001), with 15.3 bridging OH per nm²", "note": "3d5/2 of Br in ZrBr4, bonded to Zr; counted from free ZrBr4's Br bonded to Zr; its sort is unchecked against measurements", "r²SCAN": -3.69, "HSE06": -3.73, "PBEsol": -3.6}, {"member": "α-cristobalite SiO₂(101) with 4.9 single silanols per nm²", "note": "3d5/2 of Br in ZrBr4, bonded to Zr; counted from free ZrBr4's Br bonded to Zr; its sort is unchecked against measurements", "r²SCAN": -1.44, "HSE06": -1.46, "PBEsol": -1.44}], "agreement": {"margin": 0.1, "all methods": {"on_each_member's_sign": {"agree": 3, "disagree": 0}, "on_each_pair's_order": {"agree": 3, "disagree": 0}}, "PBEsol against r²SCAN": {"on_each_member's_sign": {"agree": 3, "disagree": 0}, "on_each_pair's_order": {"agree": 3, "disagree": 0}, "mean_difference": 0.06, "mean_absolute_difference_as_percent_of_the_mean_size": 2.5, "mean_absolute_difference_in_changes_between_members_as_percent_of_their_mean_size": 4.0}, "HSE06 against r²SCAN": {"on_each_member's_sign": {"agree": 2, "disagree": 0}, "on_each_pair's_order": {"agree": 1, "disagree": 0}, "mean_difference": -0.03, "mean_absolute_difference_as_percent_of_the_mean_size": 1.2, "mean_absolute_difference_in_changes_between_members_as_percent_of_their_mean_size": 0.9}}}, {"quantity": "shift from the substrate's own line, of a surface atom that the species has changed, in eV", "methods_and_checks": ["Plane-wave PAW DFT in VASP 6.6.1, as the difference of total energies with and without a core hole, corrected on a surface for the hole's periodic images. Each functional takes the same structure, which r²SCAN+rVV10 in our DFT code relaxed, mostly from a learned potential's proposal. Each element's binding energies are tied to one measured line, so the functionals' agreement on their size shows little, and it's their changes between members that test them. The runs have a frozen core, and on our test molecules r²SCAN's 2p shifts of Al, Si, P and S were on average 6 to 7% larger than all-electron PySCF's, by up to 0.6 eV, and some metals' were off by as large a share or more. A small shift whose initial- and final-state parts nearly cancel can be off by a larger one. A member with unlike atoms of an element gives the sort that its note names. Unless the quantity names an element, that atom can be of another element from one member to the next, as the one that binds comes first. Outside metals each face has its own zero, its vacuum level, so a change of binding energy between faces includes that of their potentials, and spectra wouldn't show it as it stands. Members can differ in their site and coverage, and their own records have the known errors."], "members": [{"member": "bare Cu(111)", "note": "2p3/2 of surface Cu bonded to 9 Cu, and to Zr of the species; its sort is unchecked against measurements", "r²SCAN": 0.54, "RPBE": 0.51, "PBEsol": 0.51}, {"member": "hydroxylated α-Al₂O₃(0001), with 15.3 bridging OH per nm²", "note": "1s of surface O bonded to H and 2 Al, and to Zr of the species; its sort is unchecked against measurements", "r²SCAN": 1.83, "HSE06": 1.87, "PBEsol": 1.7}, {"member": "α-cristobalite SiO₂(101) with 4.9 single silanols per nm²", "note": "1s of surface O bonded to H and Si, and to Zr of the species; its sort is unchecked against measurements", "r²SCAN": 1.86, "HSE06": 1.89, "PBEsol": 1.76}], "agreement": {"margin": 0.1, "all methods": {"on_each_member's_sign": {"agree": 3, "disagree": 0}, "on_each_pair's_order": {"agree": 2, "disagree": 0, "too_close_to_tell": 1}}, "PBEsol against r²SCAN": {"on_each_member's_sign": {"agree": 3, "disagree": 0}, "on_each_pair's_order": {"agree": 2, "disagree": 0, "too_close_to_tell": 1}, "mean_difference": -0.0867, "mean_absolute_difference_as_percent_of_the_mean_size": 6.1, "mean_absolute_difference_in_changes_between_members_as_percent_of_their_mean_size": 7.6}, "HSE06 against r²SCAN": {"on_each_member's_sign": {"agree": 2, "disagree": 0}, "on_each_pair's_order": {"agree": 0, "disagree": 0, "too_close_to_tell": 1}, "mean_difference": 0.035, "mean_absolute_difference_as_percent_of_the_mean_size": 1.9, "mean_absolute_difference_in_changes_between_members_as_percent_of_their_mean_size": null}}}, {"quantity": "Zr 3d5/2 binding energy from the clean face's vacuum level, in eV", "methods_and_checks": ["Plane-wave PAW DFT in VASP 6.6.1, as the difference of total energies with and without a core hole, corrected on a surface for the hole's periodic images. Each functional takes the same structure, which r²SCAN+rVV10 in our DFT code relaxed, mostly from a learned potential's proposal. Each element's binding energies are tied to one measured line, so the functionals' agreement on their size shows little, and it's their changes between members that test them. The runs have a frozen core, and on our test molecules r²SCAN's 2p shifts of Al, Si, P and S were on average 6 to 7% larger than all-electron PySCF's, by up to 0.6 eV, and some metals' were off by as large a share or more. A small shift whose initial- and final-state parts nearly cancel can be off by a larger one. A member with unlike atoms of an element gives the sort that its note names. Unless the quantity names an element, that atom can be of another element from one member to the next, as the one that binds comes first. Outside metals each face has its own zero, its vacuum level, so a change of binding energy between faces includes that of their potentials, and spectra wouldn't show it as it stands. Members can differ in their site and coverage, and their own records have the known errors."], "members": [{"member": "hydroxylated α-Al₂O₃(0001), with 15.3 bridging OH per nm²", "note": "3d5/2 of Zr in ZrBr4, bonded to 4 Br, and to 3 O of the surface; its sort is unchecked against measurements", "r²SCAN": 186.34, "HSE06": 186.34, "PBEsol": 185.93}, {"member": "α-cristobalite SiO₂(101) with 4.9 single silanols per nm²", "note": "3d5/2 of Zr in ZrBr4, bonded to 4 Br, and to 2 O of the surface; its sort is unchecked against measurements", "r²SCAN": 188.29, "HSE06": 188.31, "PBEsol": 187.84}], "agreement": {"margin": 0.1, "all methods": {"on_each_member's_sign": {"agree": 2, "disagree": 0}, "on_each_pair's_order": {"agree": 1, "disagree": 0}}, "HSE06 against r²SCAN": {"on_each_member's_sign": {"agree": 2, "disagree": 0}, "on_each_pair's_order": {"agree": 1, "disagree": 0}, "mean_difference": 0.01, "mean_absolute_difference_as_percent_of_the_mean_size": 0.0, "mean_absolute_difference_in_changes_between_members_as_percent_of_their_mean_size": 1.0}, "PBEsol against r²SCAN": {"on_each_member's_sign": {"agree": 2, "disagree": 0}, "on_each_pair's_order": {"agree": 1, "disagree": 0}, "mean_difference": -0.43, "mean_absolute_difference_as_percent_of_the_mean_size": 0.2, "mean_absolute_difference_in_changes_between_members_as_percent_of_their_mean_size": 2.1}}}, {"quantity": "Br 3d5/2 binding energy from the clean face's vacuum level, in eV", "methods_and_checks": ["Plane-wave PAW DFT in VASP 6.6.1, as the difference of total energies with and without a core hole, corrected on a surface for the hole's periodic images. Each functional takes the same structure, which r²SCAN+rVV10 in our DFT code relaxed, mostly from a learned potential's proposal. Each element's binding energies are tied to one measured line, so the functionals' agreement on their size shows little, and it's their changes between members that test them. The runs have a frozen core, and on our test molecules r²SCAN's 2p shifts of Al, Si, P and S were on average 6 to 7% larger than all-electron PySCF's, by up to 0.6 eV, and some metals' were off by as large a share or more. A small shift whose initial- and final-state parts nearly cancel can be off by a larger one. A member with unlike atoms of an element gives the sort that its note names. Unless the quantity names an element, that atom can be of another element from one member to the next, as the one that binds comes first. Outside metals each face has its own zero, its vacuum level, so a change of binding energy between faces includes that of their potentials, and spectra wouldn't show it as it stands. Members can differ in their site and coverage, and their own records have the known errors."], "members": [{"member": "hydroxylated α-Al₂O₃(0001), with 15.3 bridging OH per nm²", "note": "3d5/2 of Br in ZrBr4, bonded to Zr; its sort is unchecked against measurements", "r²SCAN": 72.37, "HSE06": 72.36, "PBEsol": 72.47}, {"member": "α-cristobalite SiO₂(101) with 4.9 single silanols per nm²", "note": "3d5/2 of Br in ZrBr4, bonded to Zr; its sort is unchecked against measurements", "r²SCAN": 74.63, "HSE06": 74.64, "PBEsol": 74.63}], "agreement": {"margin": 0.1, "all methods": {"on_each_member's_sign": {"agree": 2, "disagree": 0}, "on_each_pair's_order": {"agree": 1, "disagree": 0}}, "HSE06 against r²SCAN": {"on_each_member's_sign": {"agree": 2, "disagree": 0}, "on_each_pair's_order": {"agree": 1, "disagree": 0}, "mean_difference": 0.0, "mean_absolute_difference_as_percent_of_the_mean_size": 0.0, "mean_absolute_difference_in_changes_between_members_as_percent_of_their_mean_size": 0.9}, "PBEsol against r²SCAN": {"on_each_member's_sign": {"agree": 2, "disagree": 0}, "on_each_pair's_order": {"agree": 1, "disagree": 0}, "mean_difference": 0.05, "mean_absolute_difference_as_percent_of_the_mean_size": 0.1, "mean_absolute_difference_in_changes_between_members_as_percent_of_their_mean_size": 4.4}}}]}